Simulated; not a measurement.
{"formula": "Ba2GdInSe5", "space_group": "Cmc2_1", "property": "a lanthanide's 4f levels, the gap with them, and whether a valence holds", "method": {"name": "r²SCAN+U on the 4f shell, starting from the crystal as relaxed in r²SCAN+rVV10", "program": "our DFT code", "settings": {"U": 5, "valence": 3}, "run_in": "r²SCAN+U, with Gd³⁺ and U = 5 eV", "in_general": "The crystal is recalculated, unmoved, with U on the 4f electrons, their spins usually parallel, without spin–orbit coupling or multiplets. Gaps are mostly too narrow: at U = 5 eV, EuO gets 0.3 eV in its measured cell, against 0.9 measured (Steeneken, arXiv:1203.6771), and less if relaxed without U. Trivalent ions' 4f levels lie too low against anions' states (empty ones by 1.5–2.5 eV in four oxides), widening Ce³⁺'s gaps. Our DFT code or VASP gives the states and their weights on the 4f shell, and our own scripts steer the shell to its valence and read the levels from those weights.", "caveats": ["This method tends to put a trivalent ion's 4f levels too low against an anion's states. At U = 5 eV, measured gaps put that error at 1.5 to 2.5 eV for the empty levels of four oxides. Filled levels seem at least as far off, and the error may be different beside other anions.", "The U of 5 eV was chosen here among published values, partly by the measured gaps of the lanthanides' sesquioxides, which may have included this crystal."]}, "values": {"band_gap_with_the_4f_electrons_by_r²SCAN+U_in_eV": 1.52, "position_of_the_highest_filled_4f_level_by_r²SCAN+U_in_eV": -7.3, "position_of_the_lowest_empty_4f_level_by_r²SCAN+U_in_eV": 4.6, "whether_the_4f_shell_keeps_its_valence_in_r²SCAN+U": true}, "structure": {"cell": {"a": 4.289, "b": 18.856, "c": 13.31}, "sites": [["Ba", "4a", 0, 0.1169, 0], ["Ba", "4a", 0, 0.1318, 0.3677], ["Gd", "4a", 0, 0.2106, 0.6645], ["In", "4a", 0, 0.4483, 0.2447], ["Se", "4a", 0, 0.049, 0.6316], ["Se", "4a", 0, 0.291, 0.0228], ["Se", "4a", 0, 0.3136, 0.3144], ["Se", "4a", 0, 0.3576, 0.6813], ["Se", "4a", 0, 0.4949, 0.9164]], "relaxed_in": "r²SCAN+rVV10", "starting_structure": "a measured one from the Crystallography Open Database"}, "notes_on_the_results": {"notes": ["4f levels: our DFT code calculated the crystal again in r²SCAN+U, with U − J = 5 eV on Gd's 4f electrons, which are in the valence, without spin–orbit coupling and without moving an atom. It started Gd as Gd³⁺, 4f⁷, with all 4f spins parallel.", "The shell keeps that count. Its empty orbitals take 0.03 electrons more, by mixing with the neighbours' states.", "The highest filled 4f level is centred 7.3 eV below the top of the filled states that are less than half 4f, and the lowest empty one 4.6 eV above that top. This method tends to put a trivalent ion's 4f levels too low against an anion's states. At U = 5 eV, measured gaps put that error at 1.5 to 2.5 eV for the empty levels of four oxides. Filled levels seem at least as far off, and the error may be different beside other anions.", "Band gap with the 4f electrons: 1.52 eV, from states that are 0% 4f to states that are 0% 4f.", "The spin moment on Gd is 7.03 μB, and the net spin moment 7.00 μB per formula unit."]}, "run_times": {"this_calculation": ["Our DFT code, r²SCAN+U ground state and band edges (18 atoms, 20 k-points, spin-polarised): 3.6 min on 16 vCPUs (AMD EPYC)."]}}